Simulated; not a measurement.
{"formula": "Mg2HfZr3N6", "space_group": "C2/m", "property": "band gap", "method": {"name": "HSE06, without phonons or spin–orbit coupling", "program": "dft", "known_error": "In our tests HSE06 closed several narrow gaps, of up to 0.3 eV, and an optical one of 0.75 eV. A zero can also be false where the real crystal has a lower symmetry."}, "notes": ["The calculation keeps the crystal's symmetry, so it could miss a gap that needs orbitals or charges to order, or atoms to pair."], "structure": {"cell": {"a": 5.532, "b": 9.58, "c": 5.525, "beta": 109.4}, "sites": [["Mg", "4g", 0, 0.3338, 0], ["Hf", "2a", 0, 0, 0], ["Zr", "2d", 0, 0.5, 0.5], ["Zr", "4h", 0, 0.1698, 0.5], ["N", "4i", 0.2453, 0, 0.7492], ["N", "8j", 0.2473, 0.1647, 0.248]], "relaxed_in": "r²SCAN", "starting_structure": "a calculated one from the Alexandria database"}, "values": {"band_gap_eV": 0.0}, "ground_state": {"method": "r²SCAN", "program": "dft", "energy_above_hull_meV_per_atom": 46, "band_gap_eV": 0.0, "band_gap_with_spin_orbit_eV": 0.0, "magnetic_order": "none"}, "run_times": {"this_property": ["HSE06 single point with band energies (12 atoms, 5×5×5 k-mesh, bands at 9 k-points): 26 s on 16 vCPUs (AMD EPYC)."]}}